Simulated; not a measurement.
{"formula": "SrMg2Cu2Sn2", "space_group": "R-3m", "property": "relaxed structure and formation energy", "method": {"name": "r²SCAN", "program": "dft", "known_error": "On alloys and other crystals with few anions or none in our tests, it missed measured formation enthalpies by 0.05 eV per atom and volumes by 1.5% on average. Its competing phases and elements may have used any of our builds. Put on one zero, their energies agreed within 0.13 meV per atom in nine of ten, but about one magnetic run in fifty ended in another state."}, "notes": ["A learned potential took the relaxation's first steps, and DFT finished it. No distortion of lower symmetry was looked for, except any that an order of spins or orbitals brings, so the crystal may be unstable against one.", "The values with spin–orbit coupling rest on a further run, with no atom moved. All the others leave it out.", "The hull is built from a list of measured and predicted phases of these elements, in the same method. Most of those were relaxed by a learned potential and then loosely by DFT, which in a few left the potential's cell as it was.", "In our tests the cohesive energies of 22 transition metals missed by 0.4 eV per atom on average, and a compound carries its elements' errors in proportion.", "The states at the Fermi level are averaged over about 0.1 eV.", "The formation energy is relative to fcc Sr (ferromagnetic in r²SCAN, unlike the real metal; the moments lower that metal by about 8 meV per Sr atom), hcp Mg, fcc Cu and grey Sn.", "Our list of phases has no other structure of this formula, so none was compared.", "r²SCAN puts grey tin, the reference for Sn, about 0.1 eV per atom too far below white tin, the metal (against the real difference in Mehl et al., arXiv:2010.07168). So a metal's formation energy can be about 0.1 eV too high for each Sn atom, as our fit to measured intermetallics also finds, with a wide scatter. That changes its energy above the hull only where elemental Sn is a competing phase."], "values": {"formation_energy_eV_per_atom": -0.335, "energy_above_hull_meV_per_atom": 42, "cohesive_energy_eV_per_atom": 3.12, "band_gap_eV": 0.0, "states_at_fermi_level_per_eV_per_atom": 0.23, "unenhanced_sommerfeld_coefficient_mJ_per_K2_per_mol_of_atoms": 0.54, "density_g_per_cm3": 5.29, "volume_Å3_per_atom": 22.45, "magnetic_order": "none", "formation_energy_with_spin_orbit_eV_per_atom": -0.336, "band_gap_with_spin_orbit_eV": 0.0, "states_at_fermi_level_with_spin_orbit_per_eV_per_atom": 0.23, "dimensions_of_bonding": 3, "is_polar": false, "nearest_neighbours_Å": {"Cu–Sn": 2.65, "Mg–Cu": 2.78, "Sr–Sn": 3.43}, "neighbours": {"Sr": "6 Sn at 3.43 Å, 2 Mg at 3.64 Å and 6 Cu at 3.74 Å", "Mg": "3 Cu at 2.78 Å, 4 Sn (3 at 2.97 and 1 at 3.03 Å), 3 Mg at 3.06 Å and 1 Sr at 3.64 Å", "Cu": "3 Sn at 2.65 Å, 3 Mg at 2.78 Å, 1 Cu at 3.55 Å and 3 Sr at 3.74 Å [3 more Mg at 3.67 Å]", "Sn": "3 Cu at 2.65 Å, 4 Mg (3 at 2.97 and 1 at 3.03 Å) and 3 Sr at 3.43 Å"}, "lowest_mixture_of_other_formulas": [{"formula": "Sr3Mg4Sn4", "space_group": "Immm", "share_of_atoms": 0.524, "formation_energy_eV_per_atom": -0.601, "structure_is_from": "Alexandria"}, {"formula": "MgCu4Sn", "space_group": "F-43m", "share_of_atoms": 0.381, "formation_energy_eV_per_atom": -0.118, "structure_is_from": "the Materials Project"}, {"formula": "MgCuSn", "space_group": "F-43m", "share_of_atoms": 0.095, "formation_energy_eV_per_atom": -0.189, "structure_is_from": "the Materials Project"}], "energy_above_that_mixture_meV_per_atom": 42}, "structure": {"cell": {"a": 4.516, "c": 26.689}, "sites": [["Sr", "3a", 0, 0, 0], ["Mg", "6c", 0, 0, 0.1365], ["Cu", "6c", 0, 0, 0.4335], ["Sn", "6c", 0, 0, 0.2501]], "relaxed_in": "r²SCAN", "before_relaxation": {"source": "a calculated one from the Alexandria database", "space_group": "R-3m", "cell": {"a": 4.547, "c": 26.695}, "sites": [["Sr", "3a", 0, 0, 0], ["Mg", "6c", 0, 0, 0.1377], ["Cu", "6c", 0, 0, 0.4399], ["Sn", "6c", 0, 0, 0.2511]]}}, "notes_on_the_results": {"notes": ["No moments survive from a start with parallel spins.", "Its electrons could fill whole bands, but these overlap the next by at least 1.25 eV."]}, "run_times": {"relaxation_and_ground_state": ["The learned potential PET-MAD, first guess at the structure, which DFT may not use (7 atoms): 10 s on 4 vCPUs (AMD EPYC).", "r²SCAN single point, 4 runs (7 atoms): from 8 s (64 k-points, spin-polarised) to 15 s (722 k-points) on 4 vCPUs (AMD EPYC), summing to 43 s.", "r²SCAN relaxation (7 atoms, 256 k-points, 8 steps): 21 s on 4 vCPUs (AMD EPYC).", "r²SCAN relaxation (7 atoms, 722 k-points, 4 steps): 10 s on 16 vCPUs (AMD EPYC).", "r²SCAN single point with band energies (7 atoms, 338 k-points, bands at 156 k-points): 22 s on 4 vCPUs (AMD EPYC).", "r²SCAN single point with density of states (7 atoms, 196 k-points, 1,568-point k-mesh for the density of states): 19 s on 4 vCPUs (AMD EPYC).", "r²SCAN+SOC single point with density of states (7 atoms, 196 k-points, 1,568-point k-mesh for the density of states): 22 s on 16 vCPUs (AMD EPYC).", "Together these used 16 vCPU-minutes."]}}